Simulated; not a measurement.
{"formula": "Sr7ZrSi6O21", "space_group": "R-3", "property": "electric field gradients and quadrupole couplings", "method": {"name": "r²SCAN", "program": "dft", "known_error": "In our tests on 74 crystals, 83 quadrupole couplings of various elements lay typically 10% from the measured ones, and within 25% four times in five, though small ones can be far off."}, "notes": ["The gradients are for atoms at rest. Vzz is the tensor's principal value of largest size. A coupling is the size of eQVzz/h, for the isotope's tabulated quadrupole moment Q (Stone, IAEA, INDC(NDS)-0833, 2021). A site's number counts its element's sites in the structure's order.", "The remaining notes are on the crystal's structure and ground state.", "The gap in r²SCAN is typically 20 to 30% too narrow, by our tests."], "caution": "Some of these results are doubtful; see the notes after them.", "structure": {"cell": {"a": 13.467, "c": 9.712}, "sites": [["Sr", "3a", 0, 0, 0], ["Sr", "18f", 0.0284, 0.4522, 0.3222], ["Zr", "3b", 0, 0, 0.5], ["Si", "18f", 0.0553, 0.2198, 0.2612], ["O", "9e", 0.5, 0, 0], ["O", "18f", 0.0077, 0.8743, 0.6164], ["O", "18f", 0.0355, 0.7412, 0.7845], ["O", "18f", 0.073, 0.8909, 0.1394]], "relaxed_in": "r²SCAN", "starting_structure": "a calculated one from the Materials Project"}, "values": {"sites": {"Sr1": {"Vzz_1e21_V_per_m2": 2.83, "asymmetry": 0.0, "isotope": "87Sr", "quadrupole_coupling_size_MHz": 20.9, "highest_NQR_line_MHz": 3.48}, "Sr2": {"Vzz_1e21_V_per_m2": -6.62, "asymmetry": 0.68, "isotope": "87Sr", "quadrupole_coupling_size_MHz": 48.8, "highest_NQR_line_MHz": 7.82}, "Zr": {"Vzz_1e21_V_per_m2": 3.28, "asymmetry": 0.0, "isotope": "91Zr", "quadrupole_coupling_size_MHz": 14.0, "highest_NQR_line_MHz": 4.19}, "Si": {"Vzz_1e21_V_per_m2": 3.96, "asymmetry": 0.87}, "O1": {"Vzz_1e21_V_per_m2": 8.16, "asymmetry": 0.21, "Vzz_axis": "towards a neighbouring Si", "isotope": "17O", "quadrupole_coupling_size_MHz": 5.05, "highest_NQR_line_MHz": 1.5}, "O2": {"Vzz_1e21_V_per_m2": 4.26, "asymmetry": 0.07, "Vzz_axis": "towards a neighbouring Si", "isotope": "17O", "quadrupole_coupling_size_MHz": 2.64, "highest_NQR_line_MHz": 0.79}, "O3": {"Vzz_1e21_V_per_m2": 3.4, "asymmetry": 0.27, "Vzz_axis": "towards a neighbouring Si", "isotope": "17O", "quadrupole_coupling_size_MHz": 2.1, "highest_NQR_line_MHz": 0.622}, "O4": {"Vzz_1e21_V_per_m2": 3.64, "asymmetry": 0.4, "Vzz_axis": "towards a neighbouring Si", "isotope": "17O", "quadrupole_coupling_size_MHz": 2.26, "highest_NQR_line_MHz": 0.657}}}, "ground_state": {"method": "r²SCAN", "program": "dft", "energy_above_hull_meV_per_atom": 24, "magnetic_order": "none"}, "notes_on_the_results": {"notes": ["By Löwdin's projections, O1's p orbital along the axis of Vzz holds 1.60 electrons, and the two across it 1.80 each on average; O2's p orbital along the axis of Vzz holds 1.63 electrons, and the two across it 1.75 each on average; O4's p orbital along the axis of Vzz holds 1.64 electrons, and the two across it 1.74 each on average. These counts move charge from anions to cations, so they compare only between sites with like neighbours, and to about 0.03 electron. In our tests such counts followed large changes of a gradient, but not always those of about 10%.", "Where the asymmetry is near 1, Vzz's sign and axis say little."]}, "run_times": {"this_property": ["r²SCAN single point with electric field gradients (35 atoms, 100 k-points): 14 s on 16 vCPUs (AMD EPYC).", "r²SCAN single point (35 atoms, 100 k-points): 17 s on 16 vCPUs (AMD EPYC).", "Together these used 8.3 vCPU-minutes."]}}